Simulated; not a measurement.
{"material": "amorphous Zr₀.₆Al₀.₄O₁.₈ on 4H-SiC", "family": "amorphous insulators on GaN and silicon carbide", "design": {"channel": "4H-SiC", "host": "Zr", "guest": "Al", "share": 0.4, "nitrogen": 0}, "what": "one cell of amorphous Zr₀.₆Al₀.₄O₁.₈", "formula": "Al16Zr24O72", "method": "Quenched from the melt with the learned potential PET-MAD, which also gave the vibrations, and relaxed with its cell in r²SCAN (our DFT code). The gap with vibrations is from one snapshot, so its difference from the gap at rest is noisy. A gap is at Γ. It passes over one filled level for every 20 anions, and up to as many empty ones that are spread over fewer than ten atoms. The optical permittivity is from r²SCAN in VASP.", "check_against_measurements": {"summary": "Barriers for holes were compared with 18 photoemission values from three groups, mostly of simple oxides on GaN. A change of insulator within one group's values was 0.63 eV off, against 1.03 eV for predicting no change, but among the metal oxides alone it was hardly better than predicting no change. Barriers for electrons failed the same check (1.6 eV off, no better than no change), and oxynitrides, the interface's own dipole and the other properties are unchecked.", "properties": {"barrier for holes": {"bar": "missed, with an error in a change of 0.63 eV, where 0.5 was allowed and predicting no change gives 1.03", "least_change_taken_as_resolved": "0.65 eV"}}, "failed": {"barrier for electrons": "an error in a change of 1.63 eV, against a bar of 0.50 and 1.60 for predicting no change"}}, "known_limit": "Against 12 measured cases on GaN and SiC, ten of this method's conduction edges were within about 0.8 eV, as often high as low. MgO's was about 3 eV too low, and that of an oxide of Al and Ti 1.5 eV too high. So a change in the barrier for electrons between insulators was no better than predicting none.", "caveats": ["By our own rule, a cell is partly crystallised if its cations' strongest Bragg peak is over half a perfect crystal's. Glassy ones have 0.15 to 0.4 of it, and some lie between.", "The hybrid's gaps of these glasses can miss those of real films by about 2 eV either way. Silica's is 9.9 eV against a measured 8.9 (Afanas'ev and Stesmans, 2000), and MgO's barriers on GaN are 2.3 eV for holes and 0.1 for electrons, against a measured 1.2 and 2.8 (Supardan and colleagues, 2019)."], "quench_ps": 13.8, "partly_crystallised": false, "density_g_cm3": 4.326, "optical_permittivity_zz": 3.694, "gap_ev": {"r2scan": 4.375, "hse06": 5.471, "dielectric_dependent_pbe0": 6.443, "dielectric_dependent_pbe0_with_vibrations": 6.153}, "cations": {"Al": {"anions_around": 4.5, "median_bond_angstrom": 1.796}, "Zr": {"anions_around": 6.292, "median_bond_angstrom": 2.116}}, "largest_force_left_ev_angstrom": 0.031, "structure_from_learned_potential": {"lattice_angstrom": [[11.35, 0.0, 0.0], [0.0, 11.35, 0.0], [0.0, 0.0, 11.35]], "sites_fractional": [["Zr", 0.5337, 0.9888, 0.0834], ["Al", 0.9704, 0.0846, 0.8861], ["O", 0.4426, 0.8574, 0.176], ["Zr", 0.0473, 0.5368, 0.8651], ["O", 0.4949, 0.0932, 0.2355], ["O", 0.8838, 0.0596, 0.0166], ["Zr", 0.7937, 0.685, 0.6796], ["Zr", 0.2117, 0.9832, 0.0604], ["Zr", 0.5648, 0.4707, 0.862], ["O", 0.452, 0.8379, 0.4216], ["Zr", 0.2681, 0.395, 0.6634], ["O", 0.9704, 0.2147, 0.807], ["O", 0.8529, 0.8194, 0.6045], ["O", 0.5628, 0.6373, 0.8056], ["O", 0.522, 0.6494, 0.2413], ["O", 0.3678, 0.2683, 0.5866], ["O", 0.6572, 0.982, 0.9228], ["O", 0.7157, 0.4054, 0.8707], ["O", 0.7821, 0.5625, 0.5555], ["Zr", 0.781, 0.8366, 0.246], ["O", 0.4505, 0.0496, 0.533], ["O", 0.8153, 0.2612, 0.1054], ["O", 0.6051, 0.7618, 0.6185], ["Zr", 0.6504, 0.1754, 0.2943], ["O", 0.206, 0.8181, 0.1442], ["Zr", 0.5804, 0.9283, 0.5222], ["O", 0.6614, 0.8376, 0.105], ["O", 0.542, 0.2165, 0.7575], ["O", 0.3712, 0.0543, 0.0073], ["O", 0.8834, 0.7949, 0.078], ["O", 0.4344, 0.4134, 0.978], ["Zr", 0.2875, 0.0951, 0.5494], ["Zr", 0.8337, 0.3991, 0.5331], ["Al", 0.8414, 0.3195, 0.8358], ["O", 0.1085, 0.4172, 0.7378], ["O", 0.1891, 0.4432, 0.267], ["Zr", 0.466, 0.6154, 0.642], ["Zr", 0.3983, 0.244, 0.2825], ["O", 0.4814, 0.8435, 0.9496], ["Al", 0.7366, 0.1541, 0.0196], ["Al", 0.9449, 0.6623, 0.1253], ["Zr", 0.5056, 0.7146, 0.073], ["O", 0.7337, 0.7782, 0.8351], ["O", 0.7294, 0.2521, 0.5554], ["O", 0.8812, 0.9678, 0.28], ["O", 0.9857, 0.2964, 0.5299], ["Al", 0.9473, 0.9281, 0.6571], ["O", 0.1249, 0.0761, 0.9134], ["O", 0.4842, 0.5983, 0.4639], ["Zr", 0.2275, 0.8295, 0.7569], ["Al", 0.845, 0.5376, 0.2941], ["O", 0.2024, 0.8526, 0.9284], ["O", 0.5701, 0.2977, 0.1838], ["O", 0.556, 0.4453, 0.657], ["Al", 0.1668, 0.076, 0.3102], ["Al", 0.1814, 0.375, 0.1255], ["O", 0.0645, 0.6422, 0.0344], ["Al", 0.5413, 0.7141, 0.3801], ["Zr", 0.3104, 0.8548, 0.3023], ["O", 0.6856, 0.0451, 0.4415], ["Al", 0.9166, 0.3761, 0.084], ["O", 0.2147, 0.9753, 0.4288], ["O", 0.3018, 0.2461, 0.84], ["O", 0.3944, 0.776, 0.7106], ["O", 0.0384, 0.3124, 0.1583], ["O", 0.3431, 0.6408, 0.0291], ["O", 0.9358, 0.4513, 0.3806], ["O", 0.3061, 0.5574, 0.5843], ["O", 0.9307, 0.633, 0.7842], ["O", 0.5319, 0.2503, 0.4096], ["Zr", 0.5639, 0.8326, 0.7936], ["Al", 0.8143, 0.1266, 0.4921], ["O", 0.6058, 0.9865, 0.7043], ["O", 0.5956, 0.5588, 0.0434], ["O", 0.9173, 0.9543, 0.8158], ["O", 0.9393, 0.4047, 0.9361], ["O", 0.2757, 0.0087, 0.719], ["Zr", 0.9238, 0.1215, 0.2051], ["O", 0.8855, 0.5158, 0.1428], ["Al", 0.6291, 0.1057, 0.8189], ["Al", 0.2105, 0.131, 0.7947], ["O", 0.7044, 0.4835, 0.3139], ["Al", 0.3107, 0.5212, 0.9272], ["O", 0.6705, 0.8016, 0.3805], ["Al", 0.0238, 0.2888, 0.6812], ["O", 0.762, 0.1803, 0.8635], ["O", 0.2562, 0.1976, 0.3809], ["O", 0.0414, 0.1618, 0.3437], ["O", 0.1932, 0.4089, 0.4895], ["Zr", 0.4058, 0.2355, 0.9772], ["O", 0.9106, 0.0561, 0.5828], ["O", 0.8845, 0.6873, 0.2738], ["Zr", 0.5478, 0.2799, 0.5967], ["O", 0.284, 0.0195, 0.2241], ["O", 0.0819, 0.0507, 0.1637], ["O", 0.8835, 0.383, 0.6997], ["O", 0.088, 0.8609, 0.6682], ["Zr", 0.8083, 0.887, 0.9486], ["O", 0.5727, 0.1637, 0.9839], ["O", 0.2622, 0.6883, 0.3456], ["Al", 0.2018, 0.7192, 0.0165], ["O", 0.7013, 0.0674, 0.1525], ["O", 0.1894, 0.4445, 0.9886], ["Zr", 0.5713, 0.4732, 0.2037], ["O", 0.418, 0.4293, 0.295], ["O", 0.1596, 0.2009, 0.6612], ["O", 0.2996, 0.2671, 0.1256], ["Zr", 0.0784, 0.3364, 0.3751], ["O", 0.2017, 0.6389, 0.8546], ["O", 0.3743, 0.492, 0.7837], ["Zr", 0.3045, 0.5319, 0.3976], ["O", 0.8225, 0.1988, 0.3472]]}, "structure_after_r2scan": {"lattice_angstrom": [[11.548, -0.019, -0.229], [-0.019, 11.221, -0.076], [-0.229, -0.076, 11.181]], "sites_fractional": [["Zr", 0.5417, 0.987, 0.0876], ["Al", 0.9814, 0.0884, 0.8857], ["O", 0.4283, 0.86, 0.1715], ["Zr", 0.0435, 0.5392, 0.8652], ["O", 0.5113, 0.0761, 0.248], ["O", 0.8939, 0.0594, 0.0128], ["Zr", 0.7942, 0.6836, 0.665], ["Zr", 0.2188, 0.9935, 0.0657], ["Zr", 0.564, 0.477, 0.8689], ["O", 0.4531, 0.8337, 0.4213], ["Zr", 0.2679, 0.3983, 0.6669], ["O", 0.9683, 0.2158, 0.8041], ["O", 0.8625, 0.8148, 0.5939], ["O", 0.5604, 0.6438, 0.8118], ["O", 0.5143, 0.6413, 0.2416], ["O", 0.369, 0.2735, 0.589], ["O", 0.6795, 0.9777, 0.9237], ["O", 0.7124, 0.4082, 0.8677], ["O", 0.778, 0.5576, 0.537], ["Zr", 0.7755, 0.8346, 0.2563], ["O", 0.4488, 0.0527, 0.5259], ["O", 0.8152, 0.2584, 0.1053], ["O", 0.6056, 0.7599, 0.6165], ["Zr", 0.6529, 0.187, 0.2894], ["O", 0.2, 0.8286, 0.1495], ["Zr", 0.5799, 0.9306, 0.5181], ["O", 0.6458, 0.8352, 0.1277], ["O", 0.5477, 0.2167, 0.7484], ["O", 0.3774, 0.0601, 0.0188], ["O", 0.8693, 0.7927, 0.08], ["O", 0.4361, 0.4212, 0.9984], ["Zr", 0.2907, 0.0986, 0.5541], ["Zr", 0.835, 0.3929, 0.5257], ["Al", 0.8373, 0.3221, 0.8307], ["O", 0.1114, 0.4227, 0.7404], ["O", 0.1804, 0.4482, 0.2673], ["Zr", 0.4654, 0.6186, 0.6421], ["Zr", 0.3924, 0.2141, 0.2821], ["O", 0.4895, 0.8519, 0.9487], ["Al", 0.7444, 0.1438, 0.0139], ["Al", 0.9369, 0.6612, 0.127], ["Zr", 0.4996, 0.72, 0.0756], ["O", 0.7416, 0.7773, 0.823], ["O", 0.728, 0.25, 0.5561], ["O", 0.8852, 0.9634, 0.2848], ["O", 0.9894, 0.3015, 0.5313], ["Al", 0.959, 0.9241, 0.6491], ["O", 0.1335, 0.088, 0.9181], ["O", 0.4829, 0.5919, 0.4641], ["Zr", 0.2341, 0.8278, 0.758], ["Al", 0.8279, 0.5258, 0.2834], ["O", 0.2072, 0.8608, 0.9312], ["O", 0.5395, 0.2798, 0.1658], ["O", 0.5521, 0.452, 0.6626], ["Al", 0.1648, 0.0792, 0.3148], ["Al", 0.1795, 0.3719, 0.1269], ["O", 0.0569, 0.6513, 0.0372], ["Al", 0.5394, 0.7074, 0.3823], ["Zr", 0.3086, 0.8556, 0.3069], ["O", 0.6855, 0.0426, 0.436], ["Al", 0.9164, 0.3719, 0.082], ["O", 0.2148, 0.9749, 0.4297], ["O", 0.3148, 0.2514, 0.8471], ["O", 0.3979, 0.7826, 0.7107], ["O", 0.0389, 0.3086, 0.1558], ["O", 0.336, 0.6479, 0.0356], ["O", 0.9258, 0.4437, 0.3705], ["O", 0.3072, 0.5616, 0.587], ["O", 0.9286, 0.6352, 0.7786], ["O", 0.533, 0.2515, 0.4041], ["Zr", 0.5716, 0.8323, 0.7951], ["Al", 0.8114, 0.1219, 0.4932], ["O", 0.6065, 0.9864, 0.7024], ["O", 0.593, 0.5667, 0.0422], ["O", 0.9379, 0.9521, 0.8111], ["O", 0.9384, 0.4052, 0.934], ["O", 0.2798, 0.0133, 0.7242], ["Zr", 0.9241, 0.1152, 0.2093], ["O", 0.8816, 0.5132, 0.1361], ["Al", 0.6303, 0.1062, 0.8162], ["Al", 0.2199, 0.1374, 0.8009], ["O", 0.6933, 0.4533, 0.286], ["Al", 0.3078, 0.5227, 0.9355], ["O", 0.667, 0.7957, 0.3873], ["Al", 0.0262, 0.2936, 0.685], ["O", 0.7632, 0.1812, 0.859], ["O", 0.2515, 0.2034, 0.3884], ["O", 0.0401, 0.1618, 0.3485], ["O", 0.1905, 0.4136, 0.4923], ["Zr", 0.4171, 0.2375, 0.9906], ["O", 0.9142, 0.054, 0.5806], ["O", 0.8686, 0.6794, 0.2749], ["Zr", 0.5472, 0.2866, 0.5924], ["O", 0.2932, 0.0409, 0.2356], ["O", 0.0856, 0.0482, 0.1686], ["O", 0.8843, 0.3888, 0.6982], ["O", 0.0984, 0.8591, 0.6597], ["Zr", 0.8286, 0.8848, 0.9346], ["O", 0.5773, 0.1522, 0.9732], ["O", 0.2673, 0.6886, 0.3462], ["Al", 0.1953, 0.7257, 0.0195], ["O", 0.7092, 0.0692, 0.1526], ["O", 0.1875, 0.4478, 0.9923], ["Zr", 0.544, 0.4629, 0.1888], ["O", 0.4068, 0.4181, 0.2927], ["O", 0.1636, 0.2078, 0.6677], ["O", 0.2937, 0.2627, 0.1266], ["Zr", 0.0749, 0.3397, 0.375], ["O", 0.1954, 0.6445, 0.8577], ["O", 0.3734, 0.4947, 0.7948], ["Zr", 0.3033, 0.5269, 0.3954], ["O", 0.8232, 0.1987, 0.3516]]}, "run_times": ["r²SCAN and HSE06 on the channel's crystal in our DFT code (8 atoms): 8 s on 16 vCPUs (Intel Xeon).", "melt, quench and vibrations of the glass with PET-MAD, 6 runs (112 atoms): 2,454 to 3,212 s each on 4 vCPUs (AMD EPYC).", "r²SCAN relaxation of the glass in our DFT code, 6 runs (112 atoms): 98 to 473 s each on 16 vCPUs (AMD EPYC, Intel Xeon).", "levels of the glass in our DFT code, once with HSE06 and twice with dielectric-dependent PBE0, 6 runs (112 atoms): 279 to 484 s each on 16 vCPUs (AMD EPYC, Intel Xeon).", "melt and quench of the insulator on the channel with PET-MAD, 10 runs (278 atoms): 1,175 to 3,281 s each on 16 vCPUs (AMD EPYC, Intel Xeon).", "r²SCAN relaxation of the stack in our DFT code, 10 runs (374 atoms): 157 to 358 s each on 16 vCPUs (AMD EPYC, Intel Xeon)."]}